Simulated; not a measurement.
{"formula": "La2S3", "space_group": "Pnma", "property": "surface energy and band edges", "of": {"face": "(2 0 1)", "termination": "half a plane of S, with S (out of LaS) at 0.32 Å, half a plane of La at 0.61 Å, La (out of LaS) at 0.96 Å, half a plane of S at 1.35 Å and S at 2.01 Å beneath it as cut"}, "method": {"name": "r²SCAN+rVV10 on a slab, with HSE06 for the band edges that are marked so", "program": "dft", "known_error": "In our tests on ten faces, ionisation energies were on average 0.4 eV off in HSE06 and 0.8 in r²SCAN, and up to 1.1 and 1.7 too low (MgO), and seven faces' affinities 0.3 and 0.4 eV off on average, and up to 0.9 and 1.2; the surface energy is untested."}, "notes": ["The cut isn't flat, but goes round some atoms.", "The cut breaks 16.3 La–S (2.92 to 3.15 Å) bonds per nm², for the two new faces together.", "The slab is bare and stoichiometric. A learned potential (PET-OMat) chose its cut and starting positions, from which r²SCAN+rVV10 relaxed it, with its middle held. A reconstruction may have been missed.", "The remaining notes are on the crystal's structure and ground state.", "The gap in r²SCAN+rVV10 is typically 20 to 30% too narrow, by our tests."], "caution": "The crystal's structure or ground state is in some doubt; see the notes after the results.", "values": {"surface_energy_J_per_m2": 0.79, "ionisation_energy_eV": 5.27, "electron_affinity_eV": 3.99, "ionisation_energy_hse06_eV": 5.55, "electron_affinity_hse06_eV": 3.83, "gap_at_face_eV": 1.28, "tensile_surface_stress_averaged_over_directions_N_per_m": 0.2, "outer_atoms_move_out_from_slab_middle_A": {"S": 0.2}}, "structure": {"cell": {"a": 7.587, "b": 4.15, "c": 15.844}, "sites": [["La", "4c", 0.145, 0.25, 0.2045], ["La", "4c", 0.2645, 0.25, 0.9558], ["S", "4c", 0.0103, 0.25, 0.3903], ["S", "4c", 0.1462, 0.25, 0.7802], ["S", "4c", 0.3714, 0.25, 0.567]], "relaxed_in": "r²SCAN+rVV10", "starting_structure": "a measured one from the Crystallography Open Database", "slab": {"atoms": 100, "thickness_A": 18.4, "surface_cell": {"a": 4.15, "b": 32.58, "gamma": 90.0}}}, "ground_state": {"method": "r²SCAN+rVV10", "program": "dft", "energy_above_hull_meV_per_atom": 0, "magnetic_order": "none"}, "notes_on_the_results": {"notes": ["Another cut of this face gives 0.79 J/m².", "The remaining notes are on the crystal's structure and ground state.", "Learned potentials relaxed some other structures of this formula and put them higher, and DFT didn't calculate them, so one may still be lower."]}, "run_times": {"this_property": ["The learned potential PET-OMat, first guess at the structure, which DFT may not use (20 atoms): 7 s on 4 vCPUs (AMD EPYC).", "The learned potential PET-OMat, screening and relaxations of candidate slabs, 3 runs (at most 128 atoms): from 81 s (1 face) to 7.0 min (16 faces) on 16 vCPUs (AMD EPYC), summing to 10 min.", "r²SCAN+rVV10 relaxation in a fixed cell, 8 runs (cell with vacuum): from 20 s (40 atoms, 4 k-points, 4 steps) to 2.5 min (100 atoms, 6 k-points, 6 steps) on 16 vCPUs (AMD EPYC), summing to 8.7 min.", "r²SCAN+rVV10 single point, 12 runs: from 10 s (20 atoms, 70 k-points) to 71 s (100 atoms, 7 k-points, cell with vacuum) on 16 vCPUs (AMD EPYC), summing to 6.7 min.", "r²SCAN+rVV10 single point, 4 runs: from 18 s (20 atoms, 40 k-points) to 26 s (40 atoms, 3 k-points, cell with vacuum) on 4 vCPUs (AMD EPYC), summing to 85 s.", "r²SCAN+rVV10 single point with band energies, 4 runs (cell with vacuum): from 81 s (60 atoms, 10 k-points, bands at 21 k-points) to 3.3 min (100 atoms, 7 k-points, bands at 15 k-points) on 16 vCPUs (AMD EPYC), summing to 9.0 min.", "r²SCAN+rVV10 single point with band energies, 2 runs (20 atoms, bands at 1 k-point): 15 s (18 k-points) and 18 s (30 k-points) on 4 vCPUs (AMD EPYC).", "HSE06 single point with band energies (20 atoms, 30 k-points, bands at 1 k-point): 28 s on 32 vCPUs (AMD EPYC).", "HSE06 single point, 2 runs (40 atoms, 3 k-points, cell with vacuum): 7.5 to 8.8 min each on 16 vCPUs (AMD EPYC).", "HSE06 single point, 2 runs (60 atoms, cell with vacuum): 45 min (3 k-points) and 2.0 h (4 k-points) on 32 vCPUs (AMD EPYC).", "Together these used 103 vCPU-hours.", "These runs were for 4 cuts of its faces together."]}}